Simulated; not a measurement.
{"material": "K₀.₅Ag₀.₅Ta₀.₅Nb₀.₅O₃/CaZrO₃ on CaZrO₃(001)", "family": "junctions of perovskite oxides", "design": {"substrate": "CaZrO3", "face": "001", "first": "K0.5Ag0.5Ta0.5Nb0.5O3", "second": "CaZrO3"}, "junction": "K₀.₅Ag₀.₅Ta₀.₅Nb₀.₅O₃/CaZrO₃ on CaZrO₃(001)", "structure": "perovskite", "substrate": "CaZrO₃", "face": "(001)", "method": {"program": "dft", "version": "0.2.0 for most permittivities and relaxations of superlattices", "settings": "PAW at 520 eV. Each layer is relaxed in r²SCAN as a strained bulk crystal. Its band edges are those of a dielectric-dependent hybrid, which is PBE0 with its share of exact exchange set once to the inverse of the layer's electronic permittivity in r²SCAN. r²SCAN adds the shifts from a finer k-mesh and from spin–orbit coupling. The potentials at the atoms of an r²SCAN superlattice line up the two layers, whose middles are held while the interfaces relax, and the barriers are the mean of its two interfaces'."}, "check_against_measurements": {"summary": "The barrier for holes was compared with five measured junctions (Schafranek et al., 2011; Treske et al., 2015; Baniecki et al., 2017; Kim et al., 2019; Hoffmann et al., 2026), which are too few for a verdict. Two of the five are photoemission values that their authors think 0.3 and 0.4 eV too small, and two more junctions were left out since laboratories disagree. Its mean error was 0.58 eV in a value, more than the measured values' mean size of 0.34 eV, and 0.43 eV in a change between two junctions, which beats predicting no change (0.73 eV) only through one of the five. Two barriers calculated as 1.1 eV were measured as 0.16 and 0.30 eV, and one calculated as −0.54 eV as 0.15 eV. HSE06, which hadn't been chosen beforehand, did better on the same five, with 0.37 eV in a value and 0.16 eV in a change. The barrier for electrons did worse than predicting no change, with a mean error of 1.2 eV on six junctions, whose values were derived from valence offsets and gaps, or from tunnelling fits that their authors call underestimates (Kim et al., 2017 and 2019; Cho et al., 2021). Alloys and the gaps are unchecked.", "properties": {"barrier for holes": {"bar": "missed, with too few cases, an error in a change of 0.43 eV, against a bar of 0.35 and 0.73 for predicting no change, and an error in a value of 0.58 eV, against a bar of 0.17", "least_change_taken_as_resolved": "0.75 eV"}}, "failed": {"barrier for electrons": "an error in a change of 0.83 eV, against a bar of 0.13 and 0.27 for predicting no change"}}, "warnings": "An alloy is one small ordered cell, the interfaces are undoped, and the atoms don't vibrate. Whether a layer could be grown, or would relax its strain, separate or take another structure, is untested. Each bulk layer keeps a centre of inversion, so a ferroelectric is calculated unpolarised. The superlattice's free planes can polarise. In five junctions with a titanate, barring their moves in the plane changed the r²SCAN line-up by up to 0.05 eV. Relaxed in the DFT code's r²SCAN, eleven alloys' lattice constants lay from 0.1% below to 0.8% above the interpolated ones, so an alloy's strains can be out by that much. Two B cations in equal amounts are in rock-salt order, whose gap may be far from a random alloy's. The layers share an AO plane at one interface and a BO₂ plane at the other, and the barriers are the mean of the two. Those planes leave no charge even where the cations' valences differ, so any electron gas is left out.", "definitions": "The barrier for electrons is the second layer's conduction edge less the first's, and that for holes is the first's valence edge less the second's. Of the four methods, the last is the result, and the only one that the check against measurements speaks of. The substrate only sets the lattice in the plane. Strain is positive under tension, against a lattice that in an alloy is interpolated linearly between calculated ones.", "barriers_from_the_first_layer_into_the_second_eV": {"r²SCAN": {"electrons": 2.027, "holes": 0.312}, "HSE06": {"electrons": 2.135, "holes": 0.343}, "dielectric-dependent hybrid": {"electrons": 2.295, "holes": 0.701}, "that hybrid with spin–orbit coupling": {"electrons": 2.364, "holes": 0.7}}, "calculated_alignment": "straddling (type I)", "layers": [{"material": "K₀.₅Ag₀.₅Ta₀.₅Nb₀.₅O₃", "is_an_ordered_model_of_an_alloy": true, "strains_along_the_cell_vectors_in_the_plane_percent": [1.25, 1.25], "principal_strains_in_the_plane_percent": [1.25, 1.25], "strain_along_the_growth_percent": 0.04, "mean_bonds_A": {"Ta–O": 1.995, "Nb–O": 1.998}, "mean_B_O_B_angles_degrees": {"in the plane": 179.9, "across the plane": 179.9}, "electronic_permittivity_r2scan": 5.77, "share_of_exact_exchange": 0.173, "orbitals_of_the_edges_r2scan": {"valence": {"O 2p": 0.843, "Ag 4d": 0.156}, "conduction": {"Ta 5d": 0.423, "Nb 4d": 0.57}}, "gap_eV": {"r²SCAN": 2.158, "HSE06": 3.082, "dielectric-dependent hybrid": 3.172, "that hybrid with spin–orbit coupling": 3.09}, "structure_before_relaxing_A": {"symbols": ["O", "O", "O", "O", "O", "O", "O", "O", "O", "O", "O", "O", "Ta", "Nb", "Nb", "Ta", "K", "Ag", "K", "Ag"], "cell": [[5.671, 0.0, 0.0], [0.0, 5.671, 0.0], [0.0, 0.0, 7.862191]], "positions": [[1.275975, 1.559525, -0.196555], [4.111475, 1.275975, 0.196555], [1.559525, 4.395025, -0.196555], [4.395025, 4.111475, 0.196555], [0.28355, 0.0, 1.965548], [2.55195, 2.8355, 1.965548], [1.275975, 1.559525, 4.12765], [4.111475, 1.275975, 3.73454], [1.559525, 4.395025, 4.12765], [4.395025, 4.111475, 3.73454], [-0.28355, 0.0, 5.896643], [3.11905, 2.8355, 5.896643], [0.0, 0.0, 0.0], [2.8355, 2.8355, 0.0], [0.0, 0.0, 3.931095], [2.8355, 2.8355, 3.931095], [2.8355, 0.0, 1.965548], [0.0, 2.8355, 1.965548], [2.8355, 0.0, 5.896643], [0.0, 2.8355, 5.896643]]}, "structure_after_relaxing_A": {"symbols": ["O", "O", "O", "O", "O", "O", "O", "O", "O", "O", "O", "O", "Ta", "Nb", "Nb", "Ta", "K", "Ag", "K", "Ag"], "cell": [[5.671, 0.0, 0.0], [0.0, 5.671, 0.0], [-0.000241, -0.000106, 7.923819]], "positions": [[1.416329, 1.415266, 7.92271], [4.256508, 1.417463, -0.000295], [1.414251, 4.253431, 7.924114], [4.254431, 4.255628, 0.001109], [0.000557, 0.001028, 1.98156], [2.834721, 2.834604, 1.980573], [1.41957, 1.419313, 3.963039], [4.252399, 1.420519, 3.96226], [1.41836, 4.250374, 3.961559], [4.251189, 4.251581, 3.96078], [5.670202, -0.001134, 5.94226], [2.836038, 2.83629, 5.943247], [0.0, 0.0, -0.0], [2.8355, 2.8355, -0.0], [-0.00012, -5.3e-05, 3.96191], [2.83538, 2.835447, 3.96191], [2.835494, 0.00021, 1.981169], [-4.6e-05, 2.83533, 1.982207], [2.835266, -0.000317, 5.94265], [-0.000194, 2.835563, 5.941612]]}}, {"material": "CaZrO₃", "is_an_ordered_model_of_an_alloy": false, "strains_along_the_cell_vectors_in_the_plane_percent": [0.0, 0.0], "principal_strains_in_the_plane_percent": [-0.0, -0.0], "strain_along_the_growth_percent": -0.02, "mean_bonds_A": {"Zr–O": 2.099}, "mean_B_O_B_angles_degrees": {"in the plane": 146.1, "across the plane": 144.3}, "electronic_permittivity_r2scan": 4.26, "share_of_exact_exchange": 0.235, "orbitals_of_the_edges_r2scan": {"valence": {"O 2p": 0.99, "Zr 4p": 0.01}, "conduction": {"O 2p": 0.031, "Zr 4d": 0.968}}, "gap_eV": {"r²SCAN": 4.497, "HSE06": 5.56, "dielectric-dependent hybrid": 6.168, "that hybrid with spin–orbit coupling": 6.155}, "structure_before_relaxing_A": {"symbols": ["O", "O", "O", "O", "O", "O", "O", "O", "O", "O", "O", "O", "Zr", "Zr", "Zr", "Zr", "Ca", "Ca", "Ca", "Ca"], "cell": [[5.671, 0.0, 0.0], [0.0, 5.671, 0.0], [0.0, 0.0, 8.02]], "positions": [[1.275975, 1.559525, -0.2005], [4.111475, 1.275975, 0.2005], [1.559525, 4.395025, -0.2005], [4.395025, 4.111475, 0.2005], [0.28355, 0.0, 2.005], [2.55195, 2.8355, 2.005], [1.275975, 1.559525, 4.2105], [4.111475, 1.275975, 3.8095], [1.559525, 4.395025, 4.2105], [4.395025, 4.111475, 3.8095], [-0.28355, 0.0, 6.015], [3.11905, 2.8355, 6.015], [0.0, 0.0, 0.0], [2.8355, 2.8355, 0.0], [0.0, 0.0, 4.01], [2.8355, 2.8355, 4.01], [2.8355, 0.0, 2.005], [0.0, 2.8355, 2.005], [2.8355, 0.0, 6.015], [0.0, 2.8355, 6.015]]}, "structure_after_relaxing_A": {"symbols": ["O", "O", "O", "O", "O", "O", "O", "O", "O", "O", "O", "O", "Zr", "Zr", "Zr", "Zr", "Ca", "Ca", "Ca", "Ca"], "cell": [[5.671, 0.0, 0.0], [0.0, 5.671, 0.0], [0.0, 0.0, 8.018091]], "positions": [[1.128148, 1.7058, 7.564826], [3.963648, 1.1297, 0.453265], [1.707352, 4.5413, 7.564826], [4.542852, 3.9652, 0.453265], [0.603674, 0.229431, 2.004523], [2.231826, 3.064931, 2.004523], [1.128148, 1.7058, 4.46231], [3.963648, 1.1297, 3.555781], [1.707352, 4.5413, 4.46231], [4.542852, 3.9652, 3.555781], [5.067326, -0.229431, 6.013568], [3.439174, 2.606069, 6.013568], [0.0, 0.0, -0.0], [2.8355, 2.8355, -0.0], [0.0, 0.0, 4.009045], [2.8355, 2.8355, 4.009045], [2.89674, -0.261351, 2.004523], [-0.06124, 2.574149, 2.004523], [2.77426, 0.261351, 6.013568], [0.06124, 3.096851, 6.013568]]}}], "superlattice": {"thicknesses_A": {"CaZrO₃": 22.0, "K₀.₅Ag₀.₅Ta₀.₅Nb₀.₅O₃": 25.8}, "atoms_held": [1, 3, 6, 8, 11, 14, 17, 20, 23, 26, 29, 31, 34, 36, 39, 42, 45, 48, 51, 53, 56, 59, 63, 66, 70, 73, 76, 79, 82, 85, 89, 92, 95, 98, 102, 105, 108, 111, 115, 118], "structure_before_relaxing_A": {"symbols": ["O", "O", "O", "O", "O", "O", "O", "O", "O", "O", "O", "O", "O", "O", "O", "O", "O", "O", "O", "O", "O", "O", "O", "O", "O", "O", "O", "O", "O", "O", "O", "O", "O", "Zr", "Zr", "Zr", "Zr", "Zr", "Zr", "Zr", "Zr", "Zr", "Zr", "Zr", "Ca", "Ca", "Ca", "Ca", "Ca", "Ca", "Ca", "Ca", "Ca", "Ca", "Ca", "O", "O", "O", "O", "O", "O", "O", "O", "O", "O", "O", "O", "O", "O", "O", "O", "O", "O", "O", "O", "O", "O", "O", "O", "O", "O", "O", "O", "O", "O", "O", "O", "O", "O", "O", "O", "O", "O", "O", "Ta", "Ta", "Ta", "Nb", "Nb", "Nb", "Nb", "Nb", "Nb", "Nb", "Ta", "Ta", "Ta", "K", "K", "K", "Ag", "Ag", "Ag", "K", "K", "K", "K", "Ag", "Ag", "Ag"], "cell": [[5.671, 0.0, 0.0], [0.0, 5.671, 0.0], [-0.000783, -0.000344, 47.802162]], "positions": [[1.127365, 1.705456, 47.348897], [1.128148, 1.7058, 7.564826], [1.128148, 1.7058, 15.582917], [3.963648, 1.1297, 8.471356], [3.963648, 1.1297, 16.489447], [1.706569, 4.540955, 47.348897], [1.707352, 4.5413, 7.564826], [1.707352, 4.5413, 15.582917], [4.542852, 3.9652, 8.471356], [4.542852, 3.9652, 16.489447], [0.603674, 0.229431, 2.004523], [0.603674, 0.229431, 10.022614], [0.603674, 0.229431, 18.040705], [2.231826, 3.064931, 2.004523], [2.231826, 3.064931, 10.022614], [2.231826, 3.064931, 18.040705], [1.128148, 1.7058, 4.46231], [1.128148, 1.7058, 12.480401], [1.128148, 1.7058, 20.498492], [3.963648, 1.1297, 3.555781], [3.963648, 1.1297, 11.573872], [3.963648, 1.1297, 19.591963], [1.707352, 4.5413, 4.46231], [1.707352, 4.5413, 12.480401], [1.707352, 4.5413, 20.498492], [4.542852, 3.9652, 3.555781], [4.542852, 3.9652, 11.573872], [4.542852, 3.9652, 19.591963], [5.067326, 5.441569, 6.013568], [5.067326, 5.441569, 14.031659], [3.439174, 2.606069, 6.013568], [3.439174, 2.606069, 14.031659], [3.439174, 2.606069, 22.04975], [0.0, 0.0, 0.0], [0.0, 0.0, 8.018091], [0.0, 0.0, 16.036182], [2.8355, 2.8355, 8.018091], [2.8355, 2.8355, 16.036182], [0.0, 0.0, 4.009045], [0.0, 0.0, 12.027136], [0.0, 0.0, 20.045227], [2.8355, 2.8355, 4.009045], [2.8355, 2.8355, 12.027136], [2.8355, 2.8355, 20.045227], [2.89674, 5.409649, 2.004523], [2.89674, 5.409649, 10.022614], [2.89674, 5.409649, 18.040705], [5.60976, 2.574149, 2.004523], [5.60976, 2.574149, 10.022614], [5.60976, 2.574149, 18.040705], [2.77426, 0.261351, 6.013568], [2.77426, 0.261351, 14.031659], [0.06124, 3.096851, 6.013568], [0.06124, 3.096851, 14.031659], [0.06124, 3.096851, 22.04975], [1.41651, 1.415346, 24.029596], [1.416269, 1.41524, 31.953415], [1.416028, 1.415134, 39.877234], [4.256448, 1.417437, 24.03041], [4.256207, 1.417331, 31.954229], [4.255966, 1.417225, 39.878048], [4.255725, 1.417119, 47.801867], [1.414432, 4.253511, 24.031], [1.414191, 4.253405, 31.954819], [1.41395, 4.253299, 39.878638], [4.254371, 4.255602, 24.031814], [4.25413, 4.255496, 31.955633], [4.253889, 4.25539, 39.879452], [4.254431, 4.255628, 0.001109], [0.000497, 0.001002, 26.012265], [0.000256, 0.000896, 33.936084], [1.5e-05, 0.00079, 41.859903], [2.834661, 2.834578, 26.011278], [2.83442, 2.834472, 33.935097], [2.834179, 2.834366, 41.858916], [1.41951, 1.419287, 27.993744], [1.419269, 1.419181, 35.917563], [1.419028, 1.419075, 43.841382], [4.252339, 1.420493, 27.992965], [4.252098, 1.420387, 35.916784], [4.251857, 1.420281, 43.840603], [1.4183, 4.250348, 27.992264], [1.418059, 4.250242, 35.916083], [1.417818, 4.250136, 43.839902], [4.251129, 4.251555, 27.991485], [4.250888, 4.251449, 35.915304], [4.250647, 4.251343, 43.839123], [5.670383, 5.669946, 22.049146], [5.670142, 5.66984, 29.972965], [5.669901, 5.669734, 37.896784], [5.66966, 5.669628, 45.820603], [2.835978, 2.836264, 29.973952], [2.835737, 2.836158, 37.897771], [2.835496, 2.836052, 45.82159], [-6e-05, -2.6e-05, 24.030705], [-0.000301, -0.000132, 31.954524], [-0.000542, -0.000238, 39.878343], [2.83544, 2.835474, 24.030705], [2.835199, 2.835368, 31.954524], [2.834958, 2.835262, 39.878343], [2.8355, 2.8355, -0.0], [-0.00018, -7.9e-05, 27.992615], [-0.000421, -0.000185, 35.916434], [-0.000662, -0.000291, 43.840253], [2.83532, 2.835421, 27.992615], [2.835079, 2.835315, 35.916434], [2.834838, 2.835209, 43.840253], [2.835434, 0.000184, 26.011874], [2.835193, 7.8e-05, 33.935693], [2.834952, -2.8e-05, 41.859512], [-0.000106, 2.835304, 26.012912], [-0.000347, 2.835198, 33.936731], [-0.000588, 2.835092, 41.86055], [2.835447, 5.670763, 22.049536], [2.835206, 5.670657, 29.973355], [2.834965, 5.670551, 37.897174], [2.834724, 5.670445, 45.820993], [-0.000254, 2.835537, 29.972317], [-0.000495, 2.835431, 37.896136], [-0.000736, 2.835325, 45.819955]]}, "structure_after_relaxing_A": {"symbols": ["O", "O", "O", "O", "O", "O", "O", "O", "O", "O", "O", "O", "O", "O", "O", "O", "O", "O", "O", "O", "O", "O", "O", "O", "O", "O", "O", "O", "O", "O", "O", "O", "O", "Zr", "Zr", "Zr", "Zr", "Zr", "Zr", "Zr", "Zr", "Zr", "Zr", "Zr", "Ca", "Ca", "Ca", "Ca", "Ca", "Ca", "Ca", "Ca", "Ca", "Ca", "Ca", "O", "O", "O", "O", "O", "O", "O", "O", "O", "O", "O", "O", "O", "O", "O", "O", "O", "O", "O", "O", "O", "O", "O", "O", "O", "O", "O", "O", "O", "O", "O", "O", "O", "O", "O", "O", "O", "O", "O", "Ta", "Ta", "Ta", "Nb", "Nb", "Nb", "Nb", "Nb", "Nb", "Nb", "Ta", "Ta", "Ta", "K", "K", "K", "Ag", "Ag", "Ag", "K", "K", "K", "K", "Ag", "Ag", "Ag"], "cell": [[5.671, 0.0, 0.0], [0.0, 5.671, 0.0], [-0.000783, -0.000344, 47.802162]], "positions": [[1.126373, 1.814651, 47.577157], [1.128148, 1.7058, 7.564826], [1.130855, 1.693279, 15.54762], [3.963648, 1.1297, 8.471356], [3.936845, 1.115925, 16.469649], [1.709267, 4.534441, 47.766372], [1.707352, 4.5413, 7.564826], [1.687577, 4.5336, 15.587918], [4.542852, 3.9652, 8.471356], [4.529435, 3.972307, 16.520688], [0.519547, 0.275144, 2.016588], [0.603674, 0.229431, 10.022614], [0.576047, 0.28531, 18.032899], [2.299509, 2.962856, 1.985674], [2.231826, 3.064931, 10.022614], [2.231708, 3.01322, 18.021898], [1.126596, 1.691005, 4.481474], [1.128148, 1.7058, 12.480401], [0.988831, 1.827688, 20.475084], [3.912622, 1.08598, 3.585535], [3.963648, 1.1297, 11.573872], [3.960186, 1.190183, 19.584127], [1.697391, 4.531844, 4.411262], [1.707352, 4.5413, 12.480401], [1.661719, 4.552107, 20.218199], [4.555093, 3.934726, 3.554751], [4.542852, 3.9652, 11.573872], [4.474944, 4.024558, 19.716049], [5.057273, 5.431846, 6.015851], [5.067326, 5.441569, 14.031659], [3.441756, 2.605783, 6.011546], [3.439174, 2.606069, 14.031659], [3.232854, 2.850031, 22.136357], [-0.00974, -0.040511, 0.029909], [-0.0, 0.0, 8.018091], [-0.016808, 0.017599, 16.03091], [2.8355, 2.8355, 8.018091], [2.827794, 2.833173, 16.027385], [-0.033147, 0.009612, 4.02071], [0.0, 0.0, 12.027136], [0.017953, 0.030313, 20.008869], [2.842831, 2.826027, 4.021855], [2.8355, 2.8355, 12.027136], [2.752371, 2.818831, 20.013255], [2.831319, 5.419735, 1.97664], [2.89674, 5.409649, 10.022614], [2.868193, 5.406625, 18.068841], [5.594594, 2.612115, 1.929614], [5.60976, 2.574149, 10.022614], [5.570604, 2.623035, 18.117756], [2.758062, 0.258235, 5.993903], [2.77426, 0.261351, 14.031659], [0.062115, 3.095558, 6.013077], [0.06124, 3.096851, 14.031659], [-0.028323, 3.099413, 22.105807], [1.319086, 1.517372, 23.836333], [1.416269, 1.41524, 31.953415], [1.421167, 1.406414, 39.856864], [4.210799, 1.339676, 24.142021], [4.256207, 1.417331, 31.954229], [4.25132, 1.40178, 39.901797], [3.961736, 1.319413, 48.209921], [1.497045, 4.283248, 23.9051], [1.414191, 4.253405, 31.954819], [1.418695, 4.238221, 39.850474], [4.374933, 4.138097, 24.242529], [4.25413, 4.255496, 31.955633], [4.255147, 4.235875, 39.892333], [4.36872, 4.097691, 0.450778], [0.137053, -0.019402, 26.028176], [0.000256, 0.000896, 33.936084], [0.071254, -0.031273, 41.840432], [2.688115, 2.789201, 26.028254], [2.83442, 2.834472, 33.935097], [2.787716, 2.837734, 41.869515], [1.425753, 1.407061, 28.070428], [1.419269, 1.419181, 35.917563], [1.448509, 1.441422, 43.918507], [4.257495, 1.40013, 27.959597], [4.252098, 1.420387, 35.916784], [4.282801, 1.434437, 43.762252], [1.435311, 4.244076, 28.055371], [1.418059, 4.250242, 35.916083], [1.459027, 4.265249, 43.905928], [4.260742, 4.226951, 27.93229], [4.250888, 4.251449, 35.915304], [4.269641, 4.263073, 43.734127], [5.451343, 5.46593, 22.15667], [5.644257, 5.635542, 29.973767], [5.669901, 5.669734, 37.896784], [5.5385, 5.606266, 45.772743], [2.880538, 2.828004, 29.977933], [2.835737, 2.836158, 37.897771], [3.089575, 2.869628, 45.848509], [-0.000487, 0.147672, 24.049055], [-0.000301, -0.000132, 31.954524], [-0.004914, 0.125615, 39.884948], [2.879672, 2.969739, 24.044341], [2.835199, 2.835368, 31.954524], [2.818698, 2.952605, 39.876779], [2.738517, 2.827152, 0.007348], [0.019206, 0.145134, 28.003574], [-0.000421, -0.000185, 35.916434], [-0.115481, 0.025278, 43.839467], [2.839359, 2.95497, 27.99779], [2.835079, 2.835315, 35.916434], [2.73574, 2.868694, 43.837279], [2.846003, 0.052863, 26.044817], [2.835193, 7.8e-05, 33.935693], [2.803476, 0.045104, 41.853581], [0.043942, 2.972224, 26.101778], [-0.000347, 2.835198, 33.936731], [-0.056216, 2.913441, 41.844282], [2.833972, 5.795707, 22.067016], [2.845793, 5.698617, 29.990143], [2.834965, 5.670551, 37.897174], [2.806533, 5.724581, 45.774131], [0.000763, 2.915383, 30.014784], [-0.000495, 2.835431, 37.896136], [-0.08201, 2.871133, 45.766951]]}}, "run_times": ["r²SCAN relaxation of a strained layer in the DFT code, 4 runs (20 atoms): 23 to 80 s each on 16 vCPUs (AMD EPYC, Intel Xeon).", "r²SCAN bands and permittivity of a strained layer in the DFT code, 2 runs (20 atoms): 116 to 131 s each on 16 vCPUs (AMD EPYC, Intel Xeon).", "r²SCAN, HSE06, dielectric-dependent hybrid and spin–orbit levels of a strained layer in the DFT code, 2 runs (20 atoms): 102 to 105 s each on 16 vCPUs (AMD EPYC).", "r²SCAN relaxation of the superlattice (120 atoms): 328 s on 16 vCPUs (AMD EPYC)."]}